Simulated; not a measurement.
{"formula": "CuGa3As2Te2", "space_group": "P-4m2", "property": "point defect", "of": {"defect": "Te on As's site"}, "method": {"name": "HSE06 supercell at one k-point, with the atoms held where r²SCAN+rVV10 left them after a search in PBEsol, and corrected for its size", "program": "VASP 6.6.1, with our DFT code for the band gap and the permittivities, and pydefect 0.10.1 for the correction", "known_error": "This sort of defect wasn't checked systematically, but donors' levels deeper than 0.1 eV were 0.3 eV from measured ones on average, and anion vacancies' 0.5 eV."}, "notes": ["Charges from +1 to −1 were calculated, in a supercell of 64 atoms whose images lie 11.6 Å apart. There, at one mean-value k-point, away from Γ, VASP relaxed eleven defect structures with PBEsol, and then, with r²SCAN+rVV10, the best at each charge that the defect held. A relaxation stops, often at its first step in the second functional, once it is predicted to gain under 4 meV more in the first or 8 meV in the second, and that gain is counted. One that runs out of steps may have up to 50 meV left. The size correction (after Kumagai and Oba) uses a static permittivity of 12.3 to 12.5 by axis, from our DFT code's perturbation theory with r²SCAN. That functional gives this crystal a direct gap of only 0.42 eV, so the permittivity is a rough one, from a coarse k-mesh that avoids the points of high symmetry.", "Only the nearest neighbours are listed, so longer bonds may be left out.", "A shallow level's depth isn't the hybrid's own, since the model takes its mass and permittivity from the study in r²SCAN.", "The remaining notes are on the crystal's structure and ground state.", "r²SCAN+rVV10 puts Cu's and Ag's filled d levels too high, so such a compound's gap is typically 0.6 to 1.1 eV too narrow, and can close.", "With spin–orbit coupling a gap in r²SCAN+rVV10 is usually too narrow, so it needn't be nearer the real one than the gap without."], "caution": "Some of these results are doubtful; see the notes after them.", "structure": {"cell": {"a": 4.098, "c": 11.733}, "sites": [["Cu", "1a", 0, 0, 0], ["Ga", "1d", 0, 0, 0.5], ["Ga", "2f", 0.5, 0.5, 0.2653], ["As", "2g", 0, 0.5, 0.3822], ["Te", "2g", 0, 0.5, 0.8742]], "relaxed_in": "r²SCAN+rVV10", "starting_structure": "a calculated one, made by putting other elements into a structure from the Materials Project or the Crystallography Open Database and relaxing it with the learned potential PET-OMat"}, "values": {"host_band_gap_eV": 0.93, "stable_charges": [1, 0], "transition_levels": [{"charges": "+1/0", "above_valence_band_eV": 0.93, "below_conduction_band_eV": 0.0, "kind": "shallow donor"}]}, "ground_state": {"method": "r²SCAN+rVV10", "program": "our DFT code", "energy_above_hull_meV_per_atom": 16, "magnetic_order": "none"}, "notes_on_the_results": {"notes": ["VASP then ran HSE06 on two of the defect's structures and on the perfect cell, with the atoms held. Those are the states that were stable in r²SCAN or might become so, and the hybrid hasn't tested any other charge. The valence-band top is the perfect cell's highest level, moved by r²SCAN's step from its k-point to the true top, and the gap of 0.9 eV is HSE06's by our DFT code. These values leave out spin–orbit coupling, which narrows the ground state's gap by 0.12 eV.", "As the Fermi level rises through the gap, the defect's charge goes from +1 to 0. (+1/0) is shallow: no deeper state of its electron was found, and a hydrogen-like model with a calculated band mass of 0.082 free-electron masses binds it by under 0.01 eV. No negative state was found to be stable in the gap.", "Counting from the valence-band top, the study from r²SCAN+rVV10's energies, in the same gap, has (+1/0) shallow, under 0.01 eV from the conduction-band bottom by a hydrogen-like model.", "At a charge of +1, it has 4 Ga at 2.69 Å, where As had 4 Ga at 2.47 Å.", "In HSE06 some of the charge is in a band at a charge of 0, so that state is left out.", "At a charge of −1 the extra electrons spread widely from each of the search's usual starting structures that settled in PBEsol, whose conduction band lies too low. So four distorted starting structures were relaxed again at a k-point where that band lies 0.78 eV higher. The lowest structure that kept those electrons localised was relaxed in r²SCAN+rVV10 at the usual k-point, and kept them there too.", "These further numbers aren't settled. A state at a charge of 0 isn't counted, since some of the charge is in a band. If it is counted, then by HSE06's own states, at +1 and 0, (+1/0) lies 0.21 eV inside the conduction band. The energy of so spread an electron depends on the cell. At its one k-point, the perfect crystal's lowest empty level lies 0.45 eV above the conduction-band bottom, and the electron gains up to 0.08 eV by exchange with itself."]}, "run_times": {"this_property": ["Our DFT code, r²SCAN single point, 2 runs (8 atoms): 11 s (50 k-points) and 14 s (196 k-points) on 4 vCPUs (AMD EPYC).", "Our DFT code, r²SCAN single point with band energies, 3 runs (8 atoms): from 11 s (147 k-points, bands at 4 k-points) to 30 s (128 k-points, bands at 85 k-points) on 4 vCPUs (AMD EPYC), summing to 54 s.", "Our DFT code, HSE06 single point with band energies (8 atoms, 147 k-points, bands at 3 k-points): 2.0 min on 16 vCPUs (AMD EPYC).", "Our DFT code, HSE06 single point (8 atoms, 147 k-points): 60 s on 16 vCPUs (AMD EPYC).", "Our DFT code, r²SCAN DFPT permittivity and Born charges with their ground state (8 atoms, 50 k-points): 6.3 min on 4 vCPUs (AMD EPYC).", "Our DFT code, r²SCAN DFPT Γ-point phonons with their ground state (8 atoms, 50 k-points): 22 min on 4 vCPUs (AMD EPYC).", "pydefect, finite-size charge corrections, 12 runs: 2 to 3 s each on 4 vCPUs, summing to 27 s.", "Its runs, timed or not, include those on the perfect crystal, and the semilocal search for the defect's structures."]}}